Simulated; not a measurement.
{"formula": "BaRh2Sb2", "space_group": "P4/nmm", "property": "plasma frequency and Fermi velocity", "method": {"name": "r²SCAN", "program": "The DFT code and BoltzTraP2 26.3.1", "known_error": "In our tests on 28 metals, its plasma frequencies missed the measured ones by 13% in the median and were mostly too high, most of all in the magnets Fe and FeSn, at 1.7 and 2.6 times the measured."}, "notes": ["BoltzTraP2 interpolated the bands from 5062 irreducible k-points. The sums over the Fermi surface are at 300 K, without spin–orbit coupling. The plasma frequency is Drude's, unscreened. All electrons are taken to have one mean free path λ, which isn't calculated. Correlations that make electrons heavier are left out."], "caution": "The crystal's structure or ground state is in some doubt; see the notes after the results.", "values": {"plasma_frequency_eV": 3.86, "rms_fermi_velocity_1e5_m_per_s": 4.55, "resistivity_times_mean_free_path_1e-16_ohm_m2": 15.6, "lowest_plasma_frequency_eV": 2.27, "highest_plasma_frequency_eV": 4.45, "resistivity_times_mean_free_path_along_best_axis_1e-16_ohm_m2": 11.5, "resistivity_times_mean_free_path_along_worst_axis_1e-16_ohm_m2": 56.9}, "structure": {"origin_choice": 2, "cell": {"a": 4.684, "c": 10.586}, "sites": [["Ba", "2c", 0.25, 0.25, 0.2499], ["Rh", "2a", 0.75, 0.25, 0], ["Rh", "2c", 0.25, 0.25, 0.6196], ["Sb", "2b", 0.75, 0.25, 0.5], ["Sb", "2c", 0.25, 0.25, 0.8778]], "relaxed_in": "r²SCAN", "starting_structure": "a calculated one from the Open Quantum Materials Database"}, "ground_state": {"method": "r²SCAN", "program": "dft", "energy_above_hull_meV_per_atom": 39, "magnetic_order": "none"}, "notes_on_the_results": {"notes": ["The plasma frequency is 4.45 eV in the ab plane and 2.27 along c, with a root mean square of 3.86. On their own k-mesh, these sums have 0.64 states per eV and atom at the Fermi level.", "The resistivity times λ is 11.5 × 10⁻¹⁶ Ω m² in the ab plane and 56.9 along c, with a harmonic mean of 15.6.", "The remaining notes are on the crystal's structure and ground state.", "The crystal's relaxation began in space group P2_1/m with 10 atoms in the primitive cell, and ended within 0.03 Å of the higher symmetry of space group P4/nmm.", "The crystal lies 39 meV per atom above another structure of this formula, one from our own calculations in space group C2/c."]}, "run_times": {"this_property": ["r²SCAN single point with band energies, 13 runs (10 atoms, 196 k-points): from 16 s (bands at 88 k-points) to 43 s (bands at 1,265 k-points) on 16 vCPUs (AMD EPYC), summing to 6.2 min.", "BoltzTraP2, band interpolation and Boltzmann transport, 4 runs (10 atoms, 8 bands): from 4 s (88 irreducible k-points) to 15 s (1,806 irreducible k-points) on 4 vCPUs (AMD EPYC), summing to 31 s.", "BoltzTraP2, band interpolation and Boltzmann transport (10 atoms, 8 bands, 5,062 irreducible k-points): 92 s on 32 vCPUs (AMD EPYC).", "Together these used 2.5 vCPU-hours."]}}